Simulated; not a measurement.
{"material": "amorphous SiO₂/largely crystalline HfO₂ with an oxide layer of 75% Nd and 25% Sm", "family": "dipole layers between amorphous silica and largely crystalline hafnia", "design": {"dopant": "Sm", "codopant": "Nd", "share": 75}, "added_cations_1e14_per_cm2": {"Nd": 5.44, "Sm": 1.81}, "method": "Learned potentials made this structure. NEP89 quenched the two films, and PET-MAD relaxed them, and then, with every mass set to 25 u, melted the middle of the stack at 5000 K, held it at 3200 K for 4.5 ps, cooled it to 1400 K in 9 ps and then to 100 K, and relaxed it. r²SCAN in our DFT code at 500 eV (PAW, Γ point, dipole correction) then relaxed it for up to 12 steps, towards 0.12 eV/Å. Atoms tagged 0 stayed where the potentials put them, and those tagged 2 moved as one body. The undoped stacks' and crystalline oxides' values were calculated beforehand in our DFT code, with the same PAW files. A threshold shift is the vacuum step of a blank, which is the same stack with a layer of HfO₂, less this stack's. The learned potential is poor for open 4f shells, so it melted La in place of Nd, and only the DFT relaxation tells the two apart. There Nd is trivalent, with its 4f electrons held in the core, so their levels are left out of the gap. The learned potential is poor for open 4f shells, so it melted Y in place of Sm, and only the DFT relaxation tells the two apart. There Sm is trivalent, with its 4f electrons held in the core, so their levels are left out of the gap.", "check_against_measurements": "This method missed its check: for six elements, differences between mean shifts were 0.32 V off, where 0.25 was allowed and predicting no change gives 0.44. That supports a large change's direction, and not its size. The other quantities are unchecked. No measured shift was compared for Nd. No measured shift was compared for Sm.", "limits": "There is no silicon channel, gate metal or fixed charge, and the layer was put at the interface by hand. The potentials have no explicit long-range electrostatics. PET-MAD's energies favour large dipoles more than r²SCAN's do, so it probably exaggerates differences between layers. The slab's free faces can set its gap. The melt's height is fixed by an assumed volume for each oxide, which the added thickness mostly repeats.", "note": "This is one small glass. Its step scatters from glass to glass by 0.6 to 1.2 V, depending on the layer, so only the mean of many is a prediction. A state's shares are as our DFT code divides it among the atoms, and another division would give other shares.", "caution": "Some of these results are doubtful; see the notes after them.", "zero_of_the_shifts": "The blank only adds HfO₂ to HfO₂, which should shift nothing, yet its vacuum step lies 0.26 ± 0.05 V from that of the stack with no layer, for an unknown cause. So the zero of these shifts is unsure by about that much, and those from the blank were mostly more negative than the measured ones.", "threshold_shift_of_all_cells_V": {"mean": -0.48, "standard_error": 0.07, "cells": 128, "mean_from_the_stack_with_no_layer": -0.215}, "r2SCAN": {"vacuum_step_hafnia_less_silica_eV": 0.147, "slab_gap_eV": 3.901, "highest_filled_state_shares": {"O": 0.95, "Si": 0.0, "Hf": 0.04, "Sm": 0.0, "Nd": 0.0}, "lowest_empty_state_shares": {"O": 0.71, "Si": 0.19, "Hf": 0.01, "Sm": 0.01, "Nd": 0.09}, "threshold_shift_V": -1.423, "largest_force_left_eV_per_angstrom": 0.217, "dopants": {"Nd": {"effective_coordination_number": 5.51, "oxygen_bond_angstrom": 2.367, "share_of_its_oxygens_on_Si": 0.48, "share_of_its_oxygens_on_Hf": 0.56}, "Sm": {"effective_coordination_number": 5.1, "oxygen_bond_angstrom": 2.274, "share_of_its_oxygens_on_Si": 0.45, "share_of_its_oxygens_on_Hf": 0.55}}, "Si_O_Si_bridges": 41, "oxygens_on_one_Si": 14, "O_O_bonds": 0}, "structure_from_the_learned_potentials": {"cell_angstrom": [10.5, 10.5, 29.0], "elements": "O O O O O O Si O Si Si Si O O O O O Si Si Si O O O O O O Si Si Si O O O Si O O O O Si O O O O Si O O O O Si Si O O Si Si O O Si O O O O O Si Si Si Si O O O Si O O O Si O O Hf O O Hf Hf Hf O O O Hf O O O O Hf O O O Hf O O Hf O O O O Hf O Hf O O Hf O O O O O O Hf Hf Hf O Hf Hf O O O Hf Hf O Hf O O O Hf O Hf O O O O O O O O Hf Hf O O Hf O Sm O O Nd O Nd Nd Nd O O O O Nd O Nd O O Sm O", "tags": "01000110010010111010110110011101111010000110111101110000110000011010101022221112112112212212212122211122122221112211111112221112121121212122221111111111111111111111", "positions_angstrom": [[2.609, 7.785, 8.08], [7.43, 2.381, 10.847], [5.663, 5.964, 8.297], [4.306, 8.141, 6.132], [8.296, 1.01, 5.969], [8.468, 8.36, 11.451], [2.18, 3.18, 15.696], [8.242, 5.737, 7.292], [5.286, 4.387, 8.231], [9.024, 2.229, 11.015], [10.488, 8.053, 6.246], [6.395, 3.799, 7.222], [10.232, 6.676, 16.815], [2.153, 3.563, 5.512], [5.419, 3.708, 9.678], [1.161, 9.755, 9.407], [0.845, 5.898, 10.952], [8.825, 5.439, 5.806], [1.268, 8.21, 8.881], [3.838, 4.085, 7.569], [9.744, 6.001, 11.203], [1.661, 5.924, 12.329], [0.274, 1.742, 5.802], [5.147, 1.107, 10.149], [6.129, 7.281, 14.156], [6.728, 1.001, 6.299], [0.624, 3.317, 6.046], [5.911, 7.022, 12.595], [7.795, 6.767, 9.565], [9.683, 0.784, 10.564], [6.477, 1.127, 7.927], [5.854, 0.159, 9.053], [10.39, 7.404, 19.794], [6.982, 9.792, 9.819], [5.123, 2.84, 12.122], [6.797, 8.0, 7.316], [0.578, 3.422, 9.19], [1.538, 8.068, 5.728], [9.853, 0.628, 7.996], [2.889, 5.972, 6.057], [6.051, 10.086, 5.875], [2.037, 9.2, 14.969], [1.235, 1.926, 9.379], [4.785, 4.361, 5.152], [0.52, 9.23, 15.649], [1.282, 4.671, 9.974], [10.113, 2.876, 14.076], [0.245, 0.614, 9.343], [9.567, 6.902, 5.508], [9.63, 3.307, 9.931], [7.183, 9.382, 11.379], [8.346, 6.794, 11.068], [9.976, 4.324, 5.476], [4.895, 9.647, 8.197], [7.15, 6.618, 8.109], [6.222, 2.207, 5.315], [3.294, 9.679, 15.897], [1.305, 7.354, 10.273], [7.487, 4.775, 5.043], [0.604, 3.731, 7.6], [3.409, 4.463, 6.035], [5.507, 8.925, 6.878], [6.265, 3.812, 5.601], [5.795, 2.512, 10.732], [4.479, 6.353, 12.311], [0.049, 7.833, 7.898], [3.718, 2.739, 15.399], [2.859, 7.511, 6.497], [9.533, 2.462, 12.555], [9.984, 9.557, 5.897], [7.322, 0.073, 12.383], [9.77, 0.587, 6.389], [8.811, 3.486, 21.943], [1.818, 8.738, 21.95], [7.061, 10.151, 22.428], [3.561, 1.092, 23.957], [1.874, 4.641, 18.453], [5.323, 8.513, 19.779], [1.758, 3.262, 19.9], [5.313, 2.238, 23.531], [8.886, 4.97, 18.536], [7.026, 2.098, 20.155], [3.566, 8.783, 23.908], [9.112, 8.274, 16.098], [6.336, 1.709, 15.462], [1.814, 6.016, 22.14], [7.064, 6.342, 23.952], [0.122, 2.225, 19.495], [7.063, 4.901, 22.427], [1.814, 3.488, 21.946], [8.69, 9.645, 18.081], [5.316, 3.484, 21.944], [3.562, 10.15, 22.432], [6.9, 4.641, 20.125], [8.813, 8.735, 21.946], [7.067, 0.736, 18.661], [0.064, 6.342, 23.955], [5.312, 0.764, 22.143], [7.063, 1.093, 23.953], [2.461, 7.641, 14.485], [5.603, 3.291, 16.233], [0.027, 9.85, 20.368], [8.812, 2.239, 23.528], [3.564, 3.533, 23.902], [5.061, 4.557, 18.153], [1.815, 7.487, 23.532], [1.813, 0.765, 22.142], [0.062, 1.093, 23.955], [3.565, 6.34, 23.953], [3.441, 2.192, 19.657], [8.49, 2.019, 18.097], [3.64, 4.648, 20.351], [0.063, 10.152, 22.431], [3.563, 4.901, 22.427], [6.936, 5.755, 18.28], [3.69, 7.34, 20.199], [5.263, 3.238, 19.803], [0.254, 5.9, 18.568], [7.068, 9.917, 20.291], [7.171, 4.46, 16.672], [5.112, 7.126, 18.055], [5.314, 7.488, 23.528], [1.813, 2.238, 23.53], [0.062, 8.784, 23.906], [3.524, 5.967, 18.777], [3.626, 9.836, 20.165], [5.571, 9.799, 18.128], [8.813, 0.762, 22.14], [1.801, 8.714, 19.784], [5.311, 8.736, 21.944], [8.846, 8.68, 19.877], [5.624, 4.535, 14.581], [5.314, 6.013, 22.138], [1.968, 7.198, 18.356], [7.061, 8.784, 23.903], [7.207, 7.411, 19.591], [7.063, 3.535, 23.905], [7.654, 9.561, 15.515], [0.06, 3.535, 23.902], [0.063, 4.903, 22.428], [8.814, 7.488, 23.531], [8.814, 6.014, 22.141], [0.088, 4.627, 20.356], [8.824, 3.313, 19.74], [7.49, 7.078, 16.69], [7.605, 5.598, 14.862], [1.268, 3.013, 14.243], [7.225, 6.138, 12.08], [3.516, 0.649, 17.833], [1.632, 10.028, 18.316], [10.393, 0.837, 17.45], [2.894, 8.179, 12.256], [3.87, 4.214, 13.272], [1.678, 2.233, 16.886], [5.837, 8.449, 11.763], [9.467, 4.328, 14.375], [2.093, 9.843, 13.456], [0.683, 6.076, 14.692], [5.562, 2.027, 18.056], [5.562, 8.516, 16.083], [9.64, 1.699, 15.059], [9.14, 7.231, 14.448], [7.78, 0.799, 14.315], [2.242, 4.783, 15.788]]}, "structure_after_r2SCAN": {"cell_angstrom": [10.5, 10.5, 29.0], "elements": "O O O O O O Si O Si Si Si O O O O O Si Si Si O O O O O O Si Si Si O O O Si O O O O Si O O O O Si O O O O Si Si O O Si Si O O Si O O O O O Si Si Si Si O O O Si O O O Si O O Hf O O Hf Hf Hf O O O Hf O O O O Hf O O O Hf O O Hf O O O O Hf O Hf O O Hf O O O O O O Hf Hf Hf O Hf Hf O O O Hf Hf O Hf O O O Hf O Hf O O O O O O O O Hf Hf O O Hf O Sm O O Nd O Nd Nd Nd O O O O Nd O Nd O O Sm O", "tags": "01000110010010111010110110011101111010000110111101110000110000011010101022221112112112212212212122211122122221112211111112221112121121212122221111111111111111111111", "positions_angstrom": [[2.609, 7.785, 8.08], [7.384, 2.382, 10.823], [5.663, 5.964, 8.297], [4.306, 8.141, 6.132], [8.296, 1.01, 5.969], [8.408, 8.388, 11.46], [2.227, 3.09, 15.466], [8.242, 5.737, 7.292], [5.286, 4.387, 8.231], [8.976, 2.225, 10.98], [10.488, 8.053, 6.246], [6.395, 3.799, 7.222], [10.15, 6.785, 16.622], [2.153, 3.563, 5.512], [5.408, 3.71, 9.673], [1.153, 9.758, 9.391], [0.813, 5.904, 10.961], [8.825, 5.439, 5.806], [1.265, 8.212, 8.884], [3.838, 4.085, 7.569], [9.716, 6.022, 11.169], [1.624, 5.935, 12.335], [0.274, 1.742, 5.802], [5.104, 1.115, 10.094], [5.988, 7.251, 14.104], [6.728, 1.001, 6.299], [0.624, 3.317, 6.046], [5.847, 6.982, 12.542], [7.794, 6.785, 9.555], [9.656, 0.783, 10.555], [6.477, 1.127, 7.927], [5.847, 0.161, 9.047], [10.256, 7.691, 19.592], [6.965, 9.778, 9.792], [5.04, 2.767, 12.103], [6.797, 8.0, 7.316], [0.556, 3.419, 9.193], [1.538, 8.068, 5.728], [9.853, 0.628, 7.996], [2.889, 5.972, 6.057], [6.051, 10.086, 5.875], [2.099, 9.272, 14.841], [1.221, 1.93, 9.387], [4.785, 4.361, 5.152], [0.56, 9.292, 15.458], [1.244, 4.672, 9.983], [10.194, 2.863, 13.996], [0.234, 0.617, 9.353], [9.567, 6.902, 5.508], [9.59, 3.293, 9.889], [7.097, 9.372, 11.364], [8.32, 6.824, 11.072], [9.976, 4.324, 5.476], [4.895, 9.647, 8.197], [7.15, 6.618, 8.109], [6.222, 2.207, 5.315], [3.332, 9.768, 15.788], [1.303, 7.35, 10.268], [7.487, 4.775, 5.043], [0.604, 3.731, 7.6], [3.409, 4.463, 6.035], [5.507, 8.925, 6.878], [6.265, 3.812, 5.601], [5.743, 2.496, 10.727], [4.452, 6.266, 12.202], [0.049, 7.833, 7.898], [3.778, 2.629, 15.304], [2.859, 7.511, 6.497], [9.452, 2.467, 12.527], [9.984, 9.557, 5.897], [7.108, 0.104, 12.318], [9.77, 0.587, 6.389], [8.687, 3.762, 21.74], [1.694, 9.013, 21.747], [6.937, 10.427, 22.225], [3.437, 1.367, 23.754], [1.76, 4.884, 18.184], [5.232, 8.762, 19.582], [1.661, 3.531, 19.691], [5.189, 2.514, 23.328], [8.767, 5.23, 18.413], [6.912, 2.381, 19.924], [3.442, 9.058, 23.705], [9.109, 8.448, 15.858], [6.47, 1.67, 15.919], [1.69, 6.292, 21.937], [6.94, 6.618, 23.75], [0.022, 2.488, 19.314], [6.939, 5.177, 22.224], [1.69, 3.764, 21.743], [8.646, 9.858, 17.791], [5.192, 3.76, 21.741], [3.438, 10.426, 22.229], [6.74, 4.922, 19.951], [8.689, 9.011, 21.744], [6.928, 1.03, 18.365], [-0.06, 6.618, 23.752], [5.188, 1.04, 21.94], [6.939, 1.368, 23.75], [2.507, 7.68, 14.421], [5.564, 3.38, 16.222], [-0.106, 10.146, 20.15], [8.688, 2.515, 23.325], [3.44, 3.809, 23.699], [4.926, 4.751, 17.939], [1.691, 7.762, 23.33], [1.689, 1.041, 21.939], [-0.062, 1.369, 23.752], [3.441, 6.616, 23.75], [3.285, 2.419, 19.518], [8.42, 2.271, 17.94], [3.492, 4.911, 20.141], [-0.061, 10.428, 22.228], [3.439, 5.177, 22.224], [6.826, 5.994, 18.137], [3.604, 7.586, 19.982], [5.108, 3.48, 19.655], [0.134, 6.138, 18.437], [6.963, 10.217, 20.046], [7.099, 4.586, 16.622], [5.035, 7.332, 17.839], [5.19, 7.764, 23.326], [1.689, 2.514, 23.328], [-0.062, 9.059, 23.703], [3.419, 6.214, 18.566], [3.516, 10.088, 19.924], [5.472, 10.002, 17.909], [8.689, 1.038, 21.937], [1.665, 8.95, 19.592], [5.187, 9.012, 21.741], [8.725, 8.989, 19.657], [5.749, 4.35, 14.416], [5.19, 6.289, 21.935], [1.842, 7.426, 18.186], [6.937, 9.06, 23.7], [7.103, 7.685, 19.398], [6.939, 3.811, 23.702], [7.618, 9.631, 15.186], [-0.064, 3.81, 23.699], [-0.061, 5.178, 22.225], [8.69, 7.764, 23.328], [8.69, 6.29, 21.938], [0.006, 4.894, 20.163], [8.7, 3.544, 19.561], [7.481, 7.256, 16.529], [7.677, 5.65, 14.758], [1.34, 2.752, 14.051], [7.202, 6.135, 12.062], [3.427, 0.774, 17.735], [1.498, 10.213, 18.112], [10.308, 1.078, 17.385], [2.876, 8.102, 12.197], [3.873, 4.243, 13.253], [1.669, 2.342, 16.754], [5.766, 8.392, 11.685], [9.708, 4.372, 14.293], [2.201, 9.863, 13.313], [0.724, 6.21, 14.685], [5.315, 2.232, 18.012], [5.585, 8.69, 15.955], [9.622, 1.772, 15.033], [9.196, 7.333, 14.242], [7.642, 1.055, 14.218], [2.355, 4.694, 15.294]]}, "notes_on_the_results": {"known_limit": "Where our DFT code holds a lanthanide's 4f shell in the core, it uses pslibrary's PAW files with an added f projector. That projector was set by agreement with VASP, so a repeat in VASP isn't wholly independent. "}, "run_times": ["melt and quench of 2 cells with the learned potential PET-MAD, 64 runs (164 atoms): 2,916 to 4,838 s each on 4 vCPUs (AMD EPYC, Intel Xeon).", "r²SCAN relaxation in our DFT code, 128 runs (164 atoms): 154 to 1,115 s each on 16 vCPUs (AMD EPYC, Intel Xeon).", "HSE06 single point in our DFT code, 4 runs (164 atoms): 474 to 1,267 s each on 16 vCPUs (AMD EPYC, Intel Xeon)."]}